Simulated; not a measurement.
{"formula": "Cr2GaC", "space_group": "P6_3/mmc", "property": "plasma frequency and Fermi velocity", "method": {"name": "r²SCAN", "program": "The DFT code and BoltzTraP2 26.3.1", "known_error": "In our tests on 28 metals, its plasma frequencies missed the measured ones by 13% in the median and were mostly too high, most of all in the magnets Fe and FeSn, at 1.7 and 2.6 times the measured."}, "notes": ["BoltzTraP2 interpolated the bands from 480 irreducible k-points. The sums over the Fermi surface are at 300 K, without spin–orbit coupling. The plasma frequency is Drude's, unscreened. All electrons are taken to have one mean free path λ, which isn't calculated. Correlations that make electrons heavier are left out.", "These are the figures of the magnetic order that is given, and can change much with that order.", "The remaining notes are on the crystal's structure and ground state.", "r²SCAN can give a metal moments that are too large, or that the real one lacks, and can choose the wrong order."], "structure": {"cell": {"a": 2.963, "c": 12.474}, "sites": [["Cr", "4f", "1/3", "2/3", 0.5834], ["Ga", "2c", "1/3", "2/3", 0.25], ["C", "2a", 0, 0, 0]], "relaxed_in": "r²SCAN", "starting_structure": "a calculated one from the Materials Project"}, "values": {"plasma_frequency_eV": 2.43, "rms_fermi_velocity_1e5_m_per_s": 2.68, "resistivity_times_mean_free_path_1e-16_ohm_m2": 25.7, "lowest_plasma_frequency_eV": 1.33, "highest_plasma_frequency_eV": 2.83, "resistivity_times_mean_free_path_along_best_axis_1e-16_ohm_m2": 20.2, "resistivity_times_mean_free_path_along_worst_axis_1e-16_ohm_m2": 56.6}, "ground_state": {"method": "r²SCAN", "program": "dft", "energy_above_hull_meV_per_atom": 0, "magnetic_order": "antiferromagnetic"}, "notes_on_the_results": {"notes": ["The plasma frequency is 2.83 eV in the ab plane and 1.33 along c, with a root mean square of 2.43.", "The resistivity times λ is 20.2 × 10⁻¹⁶ Ω m² in the ab plane and 56.6 along c, with a harmonic mean of 25.7."]}, "run_times": {"this_property": ["r²SCAN single point with band energies, 5 runs (8 atoms, 1,156 k-points, spin-polarised): from 14 s (bands at 90 k-points) to 44 s (bands at 320 k-points) on 16 vCPUs, summing to 2.1 min.", "BoltzTraP2, band interpolation and Boltzmann transport, 3 runs (8 atoms, 10 bands): from 8 s (90 irreducible k-points) to 9 s (480 irreducible k-points) on 4 vCPUs (AMD EPYC), summing to 25 s.", "Together these used 35 vCPU-minutes."]}}